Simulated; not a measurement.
{"formula": "Tl4CoBr6", "space_group": "Cc", "property": "relaxed structure and formation energy", "method": {"name": "r²SCAN+U+rVV10 (U = 2.3 eV on Co)", "program": "our DFT code", "known_error": "On oxides and halides with a U in our tests, it missed measured formation enthalpies by 0.03 eV per atom and volumes by 2% on average. Its competing phases and elements may have used any of our builds. Put on one zero, their energies agreed within 0.13 meV per atom in nine of ten, but about one magnetic run in fifty ended in another state."}, "notes": ["A learned potential took the relaxation's first steps, and DFT finished it. No distortion of lower symmetry was looked for, except any that an order of spins or orbitals brings, so the crystal may be unstable against one.", "The values with spin–orbit coupling rest on a further run, with no atom moved and the spins started along c. All the others leave it out. In our tests on six compounds, our DFT code and VASP differed by 0.01 eV per atom on average in the coupling's effect on the formation energy.", "The hull is built from a list of measured and predicted phases of these elements, in the same method. Most of those were relaxed by a learned potential and then loosely by DFT, which in a few left the potential's cell as it was.", "The energies of the metals with a U, and of O₂, F₂ and Cl₂, each have a shift that is fitted to measured formation enthalpies.", "A label such as Tl1 counts that element's sites, in the structure's order.", "The formation energy is relative to hcp Tl, Co's fitted energy and solid Br₂.", "Our list of phases has no other structure of this formula, so none was compared.", "In our tests on five chlorides and bromides, the gap in r²SCAN with a U was up to 1.5 eV too narrow.", "r²SCAN+U+rVV10 can choose the wrong magnetic order, or give one to a crystal that really has none."], "caution": "Some of these results are doubtful; see the notes after them.", "values": {"formation_energy_eV_per_atom": -0.833, "energy_above_hull_meV_per_atom": 47, "band_gap_eV": 2.45, "gap_is_direct": false, "least_direct_gap_eV": 2.49, "density_g_per_cm3": 6.08, "volume_Å3_per_atom": 33.68, "magnetic_order": "ferromagnetic", "kind_of_order_is_decided_in_this_method": false, "net_moment_μB_per_formula_unit": 3.0, "formation_energy_with_spin_orbit_eV_per_atom": -0.77, "band_gap_with_spin_orbit_eV": 2.4, "dimensions_of_bonding": 3, "is_polar": true, "nearest_neighbours_Å": {"Co–Br": 2.38, "Tl–Br": 3.1}, "neighbours": {"Tl1 and Tl3": "7 Br at 3.10 to 3.69 Å", "Tl2 and Tl4": "7 Br at 3.12 to 3.71 Å", "Co": "4 Br (2 at 2.38, 1 at 2.43 and 1 at 2.44 Å) [CoBr₄ tetrahedron, angles 103 to 121°]", "Br1 and Br2": "1 Co at 2.38 Å and 4 Tl at 3.28 to 3.68 Å", "Br3 and Br5": "1 Co at 2.43 to 2.44 Å and 5 Tl at 3.29 to 3.69 Å", "Br4 and Br6": "5 Tl at 3.10 to 3.71 Å"}, "shortest_distances_of_other_pairs_Å": {"Tl–Tl": 3.86, "Tl–Co": 3.9}, "lowest_mixture_of_other_formulas": [{"formula": "Tl3CoBr5", "space_group": "I4/mcm", "share_of_atoms": 0.818, "formation_energy_eV_per_atom": -0.864, "structure_is_by_analogy": true}, {"formula": "TlBr", "space_group": "Pm-3m", "share_of_atoms": 0.182, "formation_energy_eV_per_atom": -0.954, "structure_is_from": "the Materials Project"}], "energy_above_that_mixture_meV_per_atom": 47}, "structure": {"cell": {"a": 13.863, "b": 6.836, "c": 15.891, "beta": 100.28}, "sites": [["Tl", "4a", 0, 0.2072, 0], ["Tl", "4a", 0.1751, 0.2742, 0.3723], ["Tl", "4a", 0.3518, 0.1872, 0.7596], ["Tl", "4a", 0.3329, 0.1915, 0.0769], ["Co", "4a", 0.0594, 0.2162, 0.7567], ["Br", "4a", 0.0451, 0.5255, 0.6869], ["Br", "4a", 0.1316, -0.0026, 0.669], ["Br", "4a", 0.1826, 0.2358, 0.8871], ["Br", "4a", 0.2998, 0.346, 0.5579], ["Br", "4a", 0.3963, 0.3429, 0.2874], ["Br", "4a", 0.4833, 0.204, 0.9495]], "relaxed_in": "r²SCAN+U+rVV10 (U = 2.3 eV on Co)", "before_relaxation": {"source": "a calculated one from the Alexandria database", "space_group": "Cc", "cell": {"a": 14.873, "b": 8.078, "c": 15.545, "beta": 105.24}, "sites": [["Tl", "4a", 0, 0.1303, 0], ["Tl", "4a", 0.146, 0.291, 0.3617], ["Tl", "4a", 0.2946, 0.3269, 0.7399], ["Tl", "4a", 0.3537, 0.136, 0.06], ["Co", "4a", 0.0576, 0.2421, 0.762], ["Br", "4a", 0.0653, 0.4828, 0.6727], ["Br", "4a", 0.1219, 0.0115, 0.7025], ["Br", "4a", 0.1607, 0.3012, 0.9069], ["Br", "4a", 0.3135, 0.2492, 0.5434], ["Br", "4a", 0.4007, 0.2951, 0.2727], ["Br", "4a", 0.4618, 0.261, 0.9206]]}}, "notes_on_the_results": {"notes": ["Another state ties with parallel spins, which are shown by convention.", "The lowest orders that were compared lie within 1 meV per magnetic atom of each other, so in this method the crystal would order only below about 10 K, if at all, unless other pairs of spins couple more strongly.", "The crystal's relaxation moved far from the starting structure.", "Through its 7 Br, each Tl shares faces with 1 to 2 Tl, edges with 7 to 9 Tl and 1 to 2 Co, and corners with 5 Tl and 1 to 2 Co. Through its 4 Br, Co shares edges with 6 Tl, and corners with 6 Tl.", "The magnetic order is undecided, since the lowest states are too close to rank with confidence.", "The gap depends on the order: in r²SCAN+U+rVV10 and on the same k-points, another state, with opposed spins and no net moment, has a gap that is 0.07 eV wider.", "Occupations of the d shells' natural orbitals, out of 1 for each spin, with U = 2.3 eV on Co: Co, majority 1.00 × 5 and minority 0.99 × 2, 0.15, 0.12, 0.10.", "The electrons with a U may settle in several states, and this is the lowest that a search found in this cell.", "The band gap is indirect, from the zone-boundary point k = (0.5, 0.5, −0.5) to the zone-boundary point k = (1, 0, 0). Both edges of the gap belong to the minority spin. The least direct gap within one spin lies at the zone-boundary point k = (0.5, 0.5, −0.5). Here k is in the reciprocal axes of the conventional cell."]}, "run_times": {"relaxation_and_ground_state": ["The learned potential PET-OMat, first guess at the structure, which DFT may not use (22 atoms): 9 s on 4 vCPUs (Intel Xeon).", "Our DFT code, r²SCAN+U+rVV10 single point, 21 runs (spin-polarised): from 14 s (22 atoms, 15 k-points, light settings) to 1.7 min (22 atoms, 32 k-points, light settings) on 16 vCPUs (Intel Xeon), summing to 16 min.", "Our DFT code, r²SCAN+U+rVV10 single point, 3 runs (22 atoms, light settings): from 28 s (15 k-points) to 65 s (9 k-points, spin-polarised) on 4 vCPUs (Intel Xeon), summing to 2.3 min.", "Our DFT code, r²SCAN+U+rVV10 search for the lowest filling of the orbitals, 2 runs (22 atoms, spin-polarised, light settings): 2.5 min (3 k-points) and 4.0 min (9 k-points) on 4 vCPUs (Intel Xeon).", "Our DFT code, r²SCAN+U+rVV10 relaxation, 5 runs (spin-polarised): from 83 s (22 atoms, 15 k-points, 6 steps) to 3.2 min (44 atoms, 36 k-points, 2 steps) on 16 vCPUs (Intel Xeon), summing to 9.6 min.", "Our DFT code, r²SCAN+U+rVV10 single point with band energies, 3 runs (22 atoms, spin-polarised): from 20 s (9 k-points, bands at 12 k-points) to 2.5 min (72 k-points, bands at 41 k-points) on 16 vCPUs (Intel Xeon), summing to 4.3 min.", "Our DFT code, r²SCAN+U+rVV10+SOC single point with band energies (22 atoms, 9 k-points, bands at 12 k-points): 73 s on 16 vCPUs (Intel Xeon).", "Together these used 8.8 vCPU-hours."]}}